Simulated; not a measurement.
{"formula": "InMoO4F", "space_group": "C2/m", "property": "refractive index and optical absorption", "method": {"name": "r²SCAN by independent particles, moved to HSE06's gap, without excitons, local fields, phonons or spin–orbit coupling", "program": "dft", "known_error": "In our tests on 54 crystals with direct gaps over 1.2 eV, it missed the refractive index measured below the gap by 3% on average, while Abbe numbers were about a quarter too high, and absorption near the edge was often only half the measured."}, "notes": ["The onsets share the error of HSE06's gap. In our tests on 35 oxides of early transition metals to which it gave over 4 eV, HSE06's gap was always wider than the measured one, mostly an edge of absorption, by 1.0 eV on average.", "Coordinates of k are in the reciprocal axes of the conventional cell.", "The remaining notes are on the crystal's structure and ground state.", "In a wide-gap oxide of Ti, V, Nb, Ta, Mo or W, the gap in r²SCAN is typically 0 to 15% below the measured edge of absorption, by our tests."], "values": {"refractive_index_at_long_wavelengths": 1.79, "electronic_permittivity": 3.21, "refractive_index_at_589_nm": 1.83, "refractive_index_at_589_nm_by_polarisation": {"at 3° from a": 1.81, "nearly perpendicular to the ab plane": 1.82, "along b": 1.85}, "birefringence_at_long_wavelengths": 0.035, "birefringence_at_589_nm": 0.038, "abbe_number": 31, "onset_of_direct_absorption_at_1_per_μm_eV": 5.57, "onset_above_band_gap_eV": 0.1, "onset_of_direct_absorption_at_10_per_μm_eV": 5.8, "direct_absorption_at_589_nm_per_μm": 0, "efficiency_of_an_ideal_solar_cell_0.5_μm_thick_by_direct_absorption_percent": 0.0}, "structure": {"cell": {"a": 9.12, "b": 7.111, "c": 8.346, "beta": 118.08}, "sites": [["In", "4i", 0.1782, 0, 0.1925], ["Mo", "4i", 0.3617, 0, 0.7035], ["O", "4i", 0.2234, 0, 0.468], ["O", "4i", 0.4331, 0, 0.2636], ["O", "8j", 0.1721, 0.2986, 0.1957], ["F", "4i", 0.0833, 0, 0.9089]], "relaxed_in": "r²SCAN", "starting_structure": "a calculated one from the Alexandria database"}, "ground_state": {"method": "r²SCAN", "program": "dft", "energy_above_hull_meV_per_atom": 11, "magnetic_order": "none"}, "notes_on_the_results": {"notes": ["Every transition is moved up by 1.08 eV, which makes the least direct gap 5.57 eV, as in HSE06. The band gap in HSE06 is 5.47 eV, and without phonons nothing is absorbed between the two.", "The transition across r²SCAN's least direct gap, at a point near k = (0.72, 0, −0.26), is weak: its Kane energy 2|p|²/m is 0.49 eV, as a mean over polarisations. The first transition at that point whose mean Kane energy is 1 eV or more lies 0.76 eV higher.", "Some polarisation reaches 1 per μm at 5.57 eV, and at 5.82 eV all of them do, a spread of 0.25 eV. The first polarisation lies along b and the last along c, 90° apart.", "Up to 13 eV, the mean ε₂, smoothed, has peaks of 6.5 at 6.3 eV, 4.8 at 8.5 eV, 3.8 at 9.8 eV and 1.9 at 12.0 eV."]}, "run_times": {"this_property": ["HSE06 single point with band energies (14 atoms, 30 k-points, bands at 7 k-points): 23 s on 16 vCPUs (AMD EPYC).", "r²SCAN single point with independent-particle optics, 2 runs (14 atoms, 75 k-points): 18 s (1 k-point for the optics, 37 empty bands) and 2.9 min (59 empty bands) on 4 vCPUs (AMD EPYC).", "Together these used 19 vCPU-minutes."]}}